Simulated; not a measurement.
{"formula": "Ba3SrZn2W2O12", "space_group": "R3m", "property": "point defect", "of": {"defect": "V on Zn's site", "site": ["Zn", "3a", 0, 0, 0.1246]}, "method": {"name": "r²SCAN supercell at one k-point, searched from several starting structures in PBEsol, relaxed in VASP, given its energies by single points in our DFT code, corrected for its size, and set against HSE06's band edges", "program": "VASP 6.6.1 for the supercells' structures, with our DFT code for their energies, our DFT code for the band edges and the permittivity, and pydefect 0.10.1 for the correction", "known_error": "Twenty-nine levels of Ti to Cu, nearly all in tetrahedral semiconductors, were 0.2 eV from measured ones on average, but both in gaps of over 3.5 eV were 0.8 too high; formation energies were 0.5 eV off for Schottky and Frenkel pairs, nearly all in halides, and a like calculation of neutral oxygen vacancies was 0.8 eV off. All those tests but the oxygen vacancies' had VASP's energies for the supercells, and not our DFT code's. The cells weren't relaxed again in our DFT code, which would usually change the energies only slightly. A capture's relaxation and emission peak are more sensitive to that."}, "notes": ["Where V has a partly filled d or f shell, its levels are less sure, since r²SCAN misplaces such a shell.", "Only the nearest neighbours are listed, so longer bonds may be left out. In such a compound of W, HSE06's gap may be too wide as well as too narrow, and the levels' depths err with it. The edges' error also passes into the formation energies of charged states, and of those with a shallow or localised carrier.", "The remaining notes are on the crystal's structure and ground state.", "In a wide-gap oxide of Ti, V, Nb, Ta, Mo or W, the gap in r²SCAN is typically 0 to 15% below the measured edge of absorption, by our tests."], "caution": "Some of these results are doubtful; see the notes after them.", "values": {"host_band_gap_eV": 4.48, "stable_charges": [3, 2, 1, 0], "further_charges_may_be_stable": true, "transition_levels": [{"charges": "+3/+2", "above_valence_band_eV": null, "below_conduction_band_eV": null}, {"charges": "+2/+1", "above_valence_band_eV": null, "below_conduction_band_eV": null}, {"charges": "+1/0", "above_valence_band_eV": 3.34, "below_conduction_band_eV": 1.14}], "formation_energy_with_fermi_level_at_valence_band_top_eV": {"+3": -8.64, "+2": -5.91, "+1": -2.92, "0": 0.42}, "formation_energy_with_fermi_level_in_mid_gap_eV": null, "growth_for_these_energies": {"favours_the_defect": "most", "chemical_potentials_from_elements_at_0_K_eV": {"V": -2.5, "Zn": 0.0}, "in_equilibrium_with": ["the phases into which the crystal would decompose, in its place", "solid Ba₂ZnWO₆ from the Materials Project", "solid Sr₂ZnWO₆ from the Materials Project", "solid BaZn₁₃ from the Materials Project", "solid Ba₃V₂O₈ from the Materials Project", "solid SrWO₄ from the Materials Project", "solid Sr₇W₄O₁₉ from the Materials Project"]}, "unpaired_electrons": {"+3": 0, "+2": 1, "+1": 2, "0": 3}}, "structure": {"cell": {"a": 5.716, "c": 27.984}, "sites": [["Ba", "3a", 0, 0, 0], ["Ba", "3a", 0, 0, 0.2499], ["Ba", "3a", 0, 0, 0.4997], ["Sr", "3a", 0, 0, 0.7498], ["Zn", "3a", 0, 0, 0.1246], ["Zn", "3a", 0, 0, 0.6251], ["W", "3a", 0, 0, 0.3756], ["W", "3a", 0, 0, 0.8739], ["O", "9b", 0.1576, 0.8424, 0.8339], ["O", "9b", 0.1599, 0.8401, 0.3362], ["O", "9b", 0.1745, 0.8255, 0.0816], ["O", "9b", 0.1748, 0.8252, 0.5806]], "relaxed_in": "r²SCAN", "starting_structure": "a calculated one from the Materials Project"}, "ground_state": {"method": "r²SCAN", "program": "our DFT code", "energy_above_hull_meV_per_atom": 6, "magnetic_order": "none"}, "notes_on_the_results": {"notes": ["Charges from +3 to −3 were calculated, in a supercell of 60 atoms whose images lie 9.9 Å apart. There, at one mean-value k-point, away from Γ, VASP relaxed 37 defect structures with PBEsol, and then, with r²SCAN, the best at each charge that the defect held. A relaxation stops, often at its first step in the second functional, once it is predicted to gain under 4 meV more in the first or 8 meV in the second, and that gain is counted. One that runs out of steps may have up to 50 meV left. The size correction (after Kumagai and Oba) uses a static permittivity of 34 to 36 by axis. Of two sites it is on the one that is lowest at a charge of +3, by 0.18 eV in PBEsol. Its other charges were started only there, and on another site its levels may differ.", "Aligned by the mean electrostatic potential, HSE06's valence-band top lies 0.83 eV below r²SCAN's, and its conduction-band bottom 0.35 eV above r²SCAN's, whose gap is 3.31 eV with the supercell's settings. These values leave out spin–orbit coupling, which narrows the ground state's gap by 0.09 eV. Unless it is said below, a deep level stays put while those edges move, so its depth changes by that edge's shift.", "The formation energies and levels are from single points in our DFT code with r²SCAN, at the same k-point, on the structures that VASP relaxed: the perfect cell's and the defect's at charges of +3, +2, +1, 0 and −3. The elements' energies are our DFT code's too, as the chemical potentials are. The structures, the spins, the orbitals that decide which states count and the relaxation that follows a capture are VASP's. So are r²SCAN's own gap and band edges above, and the energy by which the perfect crystal traps a carrier, which therefore compares only roughly with the energies here. Any other structure's energy is VASP's, plus the two codes' difference at the nearest of those charges.", "At a charge of +3, it has 6 O at 1.87 to 1.99 Å, where Zn had 6 O at 2.11 Å. At a charge of +2, with one unpaired electron and 82% of the atoms' spin on one V, it has 6 O at 1.88 to 2.06 Å, where Zn had 6 O at 2.11 Å. At a charge of +1, with two unpaired electrons and 87% of the atoms' spin on one V, it has 6 O at 2.00 to 2.06 Å, where Zn had 6 O at 2.11 Å. At a charge of 0, with three unpaired electrons and 74% of the atoms' spin on one V, it has 6 O at 2.06 Å, where Zn had 6 O at 2.11 Å. At a charge of −3, it has 6 O at 2.01 Å, where Zn had 6 O at 2.11 Å.", "These energies put the crystal 6 meV per atom above its competing phases of other formulas, which is within the functional's error, so it is taken as level with them, which narrows the chemical potentials' range or fixes them.", "These further numbers aren't settled. States at a charge of −1 and −2 aren't counted, since some of the charge is in a band. If they are counted, then by r²SCAN's own states, at +3, +2, +1, 0, −1, −2 and −3, the metastable (−2/−3) lies 0.53 eV below the conduction-band bottom, (0/−3) lies 0.00 eV below the conduction-band bottom and (−1/−2) lies 0.44 eV inside the conduction band. A carrier in a wide orbital is counted from its band edge there, and moves with it from r²SCAN to HSE06. The energy of so spread an electron depends on the cell. At its one k-point, the perfect crystal's lowest empty level lies 0.22 eV above the conduction-band bottom.", "At a charge of −3, but for the move of the conduction-band bottom to HSE06's, electrons are bound hardly more deeply than in the perfect crystal, if at all, and may lie on the host. So that charge isn't counted. Whether a charge more negative than 0 is stable isn't known, since that turns on an energy that this method can't give.", "These numbers aren't settled, and are only for information. With the Fermi level at the valence-band top, the formation energy came out at 13.87 eV at a charge of −3. Counted from the valence-band top, the runs put the level (0/−3) at 4.48 eV.", "O₂ is taken as no richer than at 1000 K and 1 bar, and all else is at 0 K. With the Fermi level less than 2.96 eV above the valence-band top its energy is below zero, so it would form until it had pushed the Fermi level back.", "At one or more charges, the potentials at the distant atoms, on which the correction for the supercell's size is aligned, disagree among themselves. So that correction is unusually uncertain there, and the values that it's likeliest to spoil aren't given."]}, "run_times": {"this_property": ["Our DFT code, r²SCAN single point (20 atoms, 32 k-points): 15 s on 4 vCPUs (Intel Xeon).", "Our DFT code, HSE06 single point with band energies (20 atoms, 25 k-points, bands at 3 k-points): 63 s on 16 vCPUs (AMD EPYC).", "Our DFT code, r²SCAN single point with band energies (20 atoms, 108 k-points, bands at 4 k-points): 24 s on 4 vCPUs (Intel Xeon).", "Our DFT code, r²SCAN DFPT Γ-point phonons, permittivity and Born charges with their ground state (20 atoms, 32 k-points, further k-points of its own for the field's response): 41 s on 16 vCPUs (AMD EPYC).", "pydefect, finite-size charge corrections, 41 runs: 2 to 4 s each on 4 vCPUs, summing to 98 s.", "Our DFT code, r²SCAN single point, 6 runs (60 atoms, 1 k-point): from 32 s (spin-polarised) to 2.2 min (spin-polarised, charged cell) on 4 vCPUs (Intel Xeon), summing to 5.5 min.", "Its runs, timed or not, include those on the perfect crystal, and any on an element, but not those behind its hull of competing phases."]}}